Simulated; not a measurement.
{"formula": "Mg7Pd2Ag", "space_group": "P3m1", "property": "electric field gradients and quadrupole couplings", "method": {"name": "r²SCAN", "program": "our DFT code", "known_error": "In our tests on 74 crystals, 83 quadrupole couplings of various elements lay typically 10% from the measured ones, and within 25% four times in five, though small ones can be far off."}, "notes": ["The gradients are for atoms at rest. Vzz is the tensor's principal value of largest size. A coupling is the size of eQVzz/h, for the isotope's tabulated quadrupole moment Q (Stone, IAEA, INDC(NDS)-0833, 2021). A site's number counts its element's sites in the structure's order."], "caution": "Some of these results are doubtful; see the notes after them.", "structure": {"cell": {"a": 4.605, "c": 11.001}, "sites": [["Mg", "1a", 0, 0, 0], ["Mg", "1a", 0, 0, 0.2585], ["Mg", "1a", 0, 0, 0.5301], ["Mg", "1b", "1/3", "2/3", 0.3686], ["Mg", "1b", "1/3", "2/3", 0.8514], ["Mg", "1c", "2/3", "1/3", 0.1394], ["Mg", "1c", "2/3", "1/3", 0.6928], ["Pd", "1a", 0, 0, 0.7657], ["Pd", "1b", "1/3", "2/3", 0.1149], ["Ag", "1c", "2/3", "1/3", 0.418]], "relaxed_in": "r²SCAN", "starting_structure": "a calculated one from the Alexandria database"}, "values": {"sites": {"Mg1": {"Vzz_1e21_V_per_m2": -0.95, "asymmetry": 0.0, "Vzz_axis": "along c (along its bonds to Mg and Pd)", "isotope": "25Mg", "quadrupole_coupling_size_MHz": 4.55, "highest_NQR_line_MHz": 1.37}, "Mg2": {"Vzz_1e21_V_per_m2": -0.02}, "Mg3": {"Vzz_1e21_V_per_m2": -1.24, "asymmetry": 0.0, "Vzz_axis": "along c (towards a neighbouring Pd)", "isotope": "25Mg", "quadrupole_coupling_size_MHz": 5.95, "highest_NQR_line_MHz": 1.78}, "Mg4": {"Vzz_1e21_V_per_m2": 1.02, "asymmetry": 0.0, "Vzz_axis": "along c (towards a neighbouring Pd)", "isotope": "25Mg", "quadrupole_coupling_size_MHz": 4.9, "highest_NQR_line_MHz": 1.47}, "Mg5": {"Vzz_1e21_V_per_m2": 0.16, "asymmetry": 0.0, "Vzz_axis": "along c (towards a neighbouring Pd)", "isotope": "25Mg", "quadrupole_coupling_size_MHz": 0.76, "highest_NQR_line_MHz": 0.228}, "Mg6": {"Vzz_1e21_V_per_m2": 2.23, "asymmetry": 0.0, "Vzz_axis": "along c", "isotope": "25Mg", "quadrupole_coupling_size_MHz": 10.7, "highest_NQR_line_MHz": 3.22}, "Mg7": {"Vzz_1e21_V_per_m2": 0.67, "asymmetry": 0.0, "Vzz_axis": "along c (towards a neighbouring Ag)", "isotope": "25Mg", "quadrupole_coupling_size_MHz": 3.21, "highest_NQR_line_MHz": 0.964}, "Pd1": {"Vzz_1e21_V_per_m2": null}, "Pd2": {"Vzz_1e21_V_per_m2": 1.75, "asymmetry": 0.0, "isotope": "105Pd", "quadrupole_coupling_size_MHz": 27.9, "highest_NQR_line_MHz": 8.37}, "Ag": {"Vzz_1e21_V_per_m2": 3.83, "asymmetry": 0.0}}}, "ground_state": {"method": "r²SCAN", "program": "our DFT code", "energy_above_hull_meV_per_atom": 98, "magnetic_order": "none"}, "notes_on_the_results": {"notes": ["In 10²¹ V/m², Vzz comes out as +0.25 (asymmetry 0.00) at Pd1. That isn't given as a value, since it changes much with the k-points.", "At Mg5, a coarser mesh of k-points changes the gradient by 18%.", "The gradient at Pd2 is what is left of large parts that cancel. In our repeats of gradients over 0.3 × 10²¹ V/m² that passed our other checks, our DFT code's and VASP's sizes differed by over a quarter at 3 of 36 sites of Pd and 12 of 55 of Pt.", "At Pd2 and Ag, a coarser mesh of k-points may change the gradient by up to a quarter, or by 0.04 × 10²¹ V/m² where it is small.", "At Mg2 the asymmetry comes out as 0.00, with Vzz along c (towards a neighbouring Mg), and 25Mg's coupling and highest NQR line as 0.087 and 0.026 MHz. Only Vzz is given as a value, and it shows only that the gradient is near zero, since in a metal so small a one may be mostly the k-mesh's noise."]}, "run_times": {"this_property": ["Our DFT code, r²SCAN single point with electric field gradients, 2 runs (10 atoms): 15 s (1,944 k-points) and 16 s (1,125 k-points) on 16 vCPUs."]}}